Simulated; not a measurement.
{"formula": "Ti2ZnN", "space_group": "P6_3/mmc", "property": "lattice thermal conductivity", "of": {"temperature_K": 300}, "method": {"name": "the phonons' Boltzmann equation with three-phonon, four-phonon and isotope scattering but none by electrons, and wave-like tunnelling between branches, on forces from r²SCAN", "program": "The DFT code, phono3py 4.13 and FourPhonon 1.3, with our own scripts for the force constants", "known_error": "In our test on six metals, against the lattice's part in published calculations that have the electrons' scattering, three came within 15% and three were about 2 to 4 times too high, and four carbides and nitrides that we checked for their high values were 4 to 9 times too high."}, "notes": ["The crystal is taken as perfectly ordered, and any mixing of its elements on one kind of site, as in a solid solution, would usually lower the conductivity, and greatly if their masses differ widely.", "The conductivity is a mean over directions, for the perfect lattice as it is at 0 K, whether or not that survives to this temperature.", "The force constants were fitted to the forces in 78 randomly displaced supercells, without the long-range forces of Born charges, which need a gap.", "In r²SCAN the crystal has no gap, or one of under 0.1 eV. Heat that electrons carry, which is most of a good metal's, is left out, and so is their scattering of phonons. In our test, InAs, InSb and black phosphorus, whose calculated gaps are under 0.1 eV, came within 13% of their measured conductivities. Cu, TiC and θ-TaN came within 15% of the lattice's part in published calculations that have that scattering, but W was 4 times as high. Al was about 2 to 3.5 times as high as published even without it.", "The strongest bonds set the cubic forces' share, which says little of a loosely held atom.", "The carriers' medians are weighted by the heat that each mode carries, and that of the free path needn't be the product of the other two. These medians follow whichever modes still carry the heat, so more scattering can raise them.", "Branches are counted from the lowest at each wavevector.", "The phonons' mesh has 1,445 wavevectors, and a listed mode's share of the heat is that of all its equivalent wavevectors together. The modes nearest Γ also stand for the longer waves that the mesh misses, so their shares, and those of the lowest frequencies, depend on the mesh.", "Tunnelling between branches is in the conductivity, and is left out of the shares of the heat and of the medians. Tunnelling isn't calculated again for any figure in grains, with one isotope or without four-phonon scattering.", "The grains' walls are taken to scatter every phonon.", "The heat capacity and the diffusivity too are the vibrations' alone.", "The supercells' electrons are smeared by 0.2 eV, which weakens any anomaly that comes from the Fermi surface.", "Wavevectors q are in the reciprocal axes of the conventional cell."], "values": {"conductivity_W_per_m_K": 9.2, "conductivity_by_axis_W_per_m_K": {"a": 9.8, "b": 9.8, "c": 7.9}, "isotopically_pure_conductivity_W_per_m_K": 9.5, "conductivity_in_100_nm_grains_W_per_m_K": 5.9, "lattice_thermal_diffusivity_mm2_per_s": 3.5, "isochoric_heat_capacity_MJ_per_m3_K": 2.6, "heat_carriers": {"median_free_path_nm": 23, "median_speed_km_per_s": 3.8, "median_lifetime_ps": 6.0, "percent_of_heat_capacity_that_carries_half_the_heat": 1.3}, "frequency_below_which_heat_is_carried_cm-1": {"50%": 88, "90%": 232}, "percent_of_heat_by_frequency_cm-1": {"0 to 25": 3, "25 to 50": 24, "50 to 75": 18, "75 to 100": 7, "100 to 125": 6, "125 to 150": 8, "150 to 175": 5, "175 to 200": 7, "200 to 225": 9, "225 to 250": 8, "over 250": 5}, "percent_of_heat_by_branch": {"1": 16, "2": 15, "3": 15, "4": 2, "5": 9, "6": 4, "7 to 24": 38}, "modes_that_carry_the_most_heat": [{"branch": 3, "at": "q = (0, 0, 1/5)", "equivalent_wavevectors": 2, "frequency_cm-1": 34, "speed_km_per_s": 6.8, "lifetime_ps": 180, "percent_of_heat": 6.4}, {"branch": 1, "at": "q = (1/17, 0, 1/5)", "equivalent_wavevectors": 12, "frequency_cm-1": 37, "speed_km_per_s": 3.8, "lifetime_ps": 53, "percent_of_heat": 4.6}, {"branch": 2, "at": "q = (1/17, 0, 1/5)", "equivalent_wavevectors": 12, "frequency_cm-1": 39, "speed_km_per_s": 4.2, "lifetime_ps": 44, "percent_of_heat": 4.5}, {"branch": 1, "at": "q = (1/17, 0, 0)", "equivalent_wavevectors": 6, "frequency_cm-1": 31, "speed_km_per_s": 4.1, "lifetime_ps": 69, "percent_of_heat": 4.4}, {"branch": 2, "at": "q = (1/17, 0, 0)", "equivalent_wavevectors": 6, "frequency_cm-1": 34, "speed_km_per_s": 4.2, "lifetime_ps": 54, "percent_of_heat": 3.6}, {"branch": 3, "at": "q = (1/17, 0, 0)", "equivalent_wavevectors": 6, "frequency_cm-1": 53, "speed_km_per_s": 6.3, "lifetime_ps": 22, "percent_of_heat": 3.2}, {"branch": 3, "at": "q = (1/17, 0, 1/5)", "equivalent_wavevectors": 12, "frequency_cm-1": 62, "speed_km_per_s": 6.4, "lifetime_ps": 11, "percent_of_heat": 2.6}, {"branch": 1, "at": "q = (0, 0, 1/5)", "equivalent_wavevectors": 2, "frequency_cm-1": 20, "speed_km_per_s": 4.0, "lifetime_ps": 120, "percent_of_heat": 1.5}], "heat_capacity_weighted_anharmonic_linewidth_percent_of_frequency": 1.8, "cubic_forces_at_classical_thermal_displacements_percent_of_harmonic": 14, "four_phonon_percent_of_heat_carrying_phonons_scattering": 11, "tunnelling_percent_of_conductivity": 1}, "structure": {"cell": {"a": 3.005, "c": 13.302}, "sites": [["Ti", "4f", "1/3", "2/3", 0.5846], ["Zn", "2c", "1/3", "2/3", 0.25], ["N", "2a", 0, 0, 0]], "relaxed_in": "r²SCAN", "starting_structure": "a calculated one from the Open Quantum Materials Database"}, "ground_state": {"method": "r²SCAN", "program": "dft", "energy_above_hull_meV_per_atom": 39, "magnetic_order": "none"}, "notes_on_the_results": {"notes": ["The conductivity would be 18% higher without four-phonon scattering, and unchanged in the relaxation-time approximation.", "Our own correction for the longest sound waves, which phono3py's mesh samples poorly, gives 11% of the conductivity.", "A separate calculation of its harmonic spectrum, by frozen waves, found no imaginary mode at its own wavevectors.", "The remaining notes are on the crystal's structure and ground state.", "The crystal lies 39 meV per atom above another structure of this formula, one from the Materials Project in space group Cmcm."]}, "run_times": {"this_property": ["Drawing of randomly displaced supercells: 1 s on 4 vCPUs (Intel Xeon).", "r²SCAN single point, 82 runs: from 10 s (24 atoms, 48 k-points) to 2.8 min (40 atoms, 105 k-points) on 16 vCPUs, summing to 40 min.", "phono3py and FourPhonon, phonon Boltzmann transport with three-phonon scattering and randomly sampled four-phonon processes, after a fit of force constants to given forces (8 atoms, 1,445 three-phonon q-points): 3.8 min on 16 vCPUs (AMD EPYC).", "Together these used 12 vCPU-hours."]}}